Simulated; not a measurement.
{"formula": "Tl2MgCrF6", "space_group": "I4/mmm", "property": "effective masses", "method": {"name": "r²SCAN+U without spin–orbit coupling or phonons, as the bare bands' conductivity masses, averaged over each edge's carriers at 300 K", "program": "The DFT code and BoltzTraP2 26.3.1"}, "notes": ["A carrier's mass is the harmonic mean over directions.", "The distance to the next band is the least at one k-point, among the states within 0.1 eV of the edge.", "A density-of-states mass is that of one band with both spins which would hold as many carriers.", "Spin–orbit coupling on its heavy atoms can change the masses markedly.", "The moments are held in their order, which a real crystal may have lost at 300 K. Another order, even of nearly the same energy, can halve or double a heavy mass.", "Values are capped at 50 mₑ. A heavier mass is only rough, and the interpolation's noise can make it far too light.", "These masses can depend strongly on the U, and with the same U two codes differed by a quarter in one of our tests. Real carriers in such a crystal may hop as small polarons, which are left out.", "Coordinates of k are in the reciprocal axes of the conventional cell.", "The remaining notes are on the crystal's structure and ground state.", "In our tests on five chlorides and bromides, the gap in r²SCAN with a U was up to 1.5 eV too narrow. We have tested no fluoride, whose gap may be several eV too narrow.", "With spin–orbit coupling a gap in r²SCAN+U is usually too narrow, so it needn't be nearer the real one than the gap without.", "r²SCAN+U can choose the wrong magnetic order, or give one to a crystal that really has none."], "caution": "Some of these results are doubtful; see the notes after them.", "structure": {"cell": {"a": 5.962, "c": 8.044}, "sites": [["Tl", "4d", 0, 0.5, 0.25], ["Mg", "2a", 0, 0, 0], ["Cr", "2b", 0, 0, 0.5], ["F", "4e", 0, 0, 0.2532], ["F", "8h", 0.2378, 0.2378, 0]], "relaxed_in": "r²SCAN+U (U = 1 eV on Cr)", "starting_structure": "a calculated one from the Alexandria database"}, "values": {"electron_mass_mₑ": 0.58, "electron_masses_by_direction_mₑ": {"in the ab plane": 0.82, "along c": 0.36}, "electron_density_of_states_mass_mₑ": 0.38, "effective_density_of_conduction_states_at_300_K_per_cm3": 5.9e+18, "conduction_bottom_at": "zone-boundary point k = (0, 0, 1)", "distance_to_the_next_conduction_band_of_its_spin_eV": 1.3, "distance_to_the_conduction_bottom_of_the_other_spin_eV": 0.53, "hole_mass_mₑ": 10, "hole_masses_by_direction_mₑ": {"in the ab plane": 6.7, "along c": "over 50"}, "hole_density_of_states_mass_mₑ": 9.6, "effective_density_of_valence_states_at_300_K_per_cm3": 7.4e+20, "valence_top_at": "zone-boundary point k = (0, 0, 1)", "distance_to_the_next_valence_band_of_its_spin_eV": 0.98, "distance_to_the_valence_top_of_the_other_spin_eV": 2.74}, "ground_state": {"method": "r²SCAN+U", "program": "dft", "energy_above_hull_meV_per_atom": 51, "magnetic_order": "ferromagnetic", "kind_of_order_is_decided_in_this_method": false}, "notes_on_the_results": {"notes": ["Holes, whose edge lies at the zone-boundary point k = (0, 0, 1): 6.69 mₑ in the ab plane and 3800 along c, with a harmonic mean of 10.0. Their density-of-states mass, that of one band with both spins which would hold as many carriers as all their valleys do, is 9.57 mₑ. At the edge's own wavevector, the next band of its spin lies 1.12 eV lower. Among the states within 0.1 eV of the edge, that vertical distance falls to about 0.98 eV. The other spin's edge lies about 2.74 eV lower.", "The gap of these bands, 1.11 eV, is well under HSE06's, 2.54, but HSE06 can overstate the gaps of such compounds, so either may be the nearer.", "The remaining notes are on the crystal's structure and ground state.", "The magnetic order is undecided, since the lowest states are too close to rank with confidence.", "The gap depends on the order: in r²SCAN+U and on the same k-points, another state, with opposed spins and no net moment, has a gap that is 0.28 eV wider."], "on_the_method": {"known_error": "We have no test on magnets or on bands as narrow as its holes', whose masses depend strongly on the functional and the U, and whose real carriers often hop as small polarons."}}, "run_times": {"this_property": ["r²SCAN+U single point with band energies, 6 runs (10 atoms, 384 k-points, spin-polarised): from 11 s (bands at 49 k-points) to 33 s (bands at 320 k-points) on 16 vCPUs, summing to 2.0 min.", "BoltzTraP2, band interpolation and Boltzmann transport (10 atoms, 2 bands, 269 irreducible k-points): 8 s on 4 vCPUs (AMD EPYC).", "Together these used 32 vCPU-minutes."]}}